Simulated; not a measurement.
{"formula": "CsVOF3", "space_group": "Pbam", "property": "electronic permittivity and Born charges", "method": {"name": "HSE06 perturbation theory, with the ions held, on the structure from r²SCAN+U (U = 1 eV on V), in its magnetic order and averaged over that order's domains", "program": "dft", "known_error": "In our tests of HSE06 on 15 magnetic insulators, beside four in which it gave no value or didn't finish, the electronic permittivity was typically 6% from the measured one, and no crystal's mean error was much over 10%, except in two compounds of Eu, whose values were 20 and 51% too high."}, "notes": ["The indices and the reflectance, at normal incidence, hold well below the gap and above the vibrations, and the polarisability is by Clausius and Mossotti's relation. A single permittivity is a mean over directions, and the single index and the reflectance follow from the mean electronic permittivity. The principal indices are listed lowest first, and the birefringence is their spread.", "Tensors have x along a and y in the plane of a and b, and a Born tensor is that of the atom at its site's listed position, with a row for each direction of the field. An element's sites are numbered in the structure's order.", "The structure's stability wasn't tested in HSE06.", "The remaining notes are on the crystal's structure and ground state.", "In our tests on five chlorides and bromides, the gap in r²SCAN with a U was up to 1.5 eV too narrow. We have tested no fluoride, whose gap may be several eV too narrow.", "r²SCAN+U can choose the wrong magnetic order, or give one to a crystal that really has none.", "A U can give moments to a compound with one d electron that really has none, as it does the metal SrVO₃, and VO₂, whose ions really pair."], "values": {"electronic_permittivity": 2.42, "refractive_index": 1.56, "principal_refractive_indices": [1.539, 1.539, 1.593], "birefringence": 0.054, "reflectance_below_the_gap": 0.047, "electronic_polarisability_Å3_per_formula_unit": 7.93, "electronic_permittivity_tensor": [[2.54, 0, 0], [0, 2.37, 0], [0, 0, 2.37]], "born_charges_e": [{"site": "Cs", "mean": 1.38, "tensor": [[1.37, -0.03, 0], [-0.12, 1.42, 0], [0, 0, 1.34]]}, {"site": "V", "mean": 3.54, "tensor": [[3.85, 0.04, 0], [-0.09, 3.18, 0], [0, 0, 3.6]]}, {"site": "O", "mean": -1.34, "tensor": [[-2.02, -0.61, 0], [-0.64, -1.12, 0], [0, 0, -0.88]]}, {"site": "F1", "mean": -1.21, "tensor": [[-0.61, 0, 0], [0.02, -0.54, 0], [0, 0, -2.48]]}, {"site": "F2", "mean": -1.23, "tensor": [[-1.68, -0.45, 0], [-0.22, -1.28, 0], [0, 0, -0.74]]}, {"site": "F3", "mean": -1.14, "tensor": [[-0.91, -0.14, 0], [-0.2, -1.66, 0], [0, 0, -0.84]]}]}, "structure": {"cell": {"a": 9.118, "b": 11.584, "c": 3.909}, "sites": [["Cs", "4g", 0.007, 0.1981, 0], ["V", "4h", 0.1777, 0.5317, 0.5], ["O", "4h", 0.165, 0.9703, 0.5], ["F", "4g", 0.1517, 0.5455, 0], ["F", "4h", 0.0451, 0.3999, 0.5], ["F", "4h", 0.2245, 0.6898, 0.5]], "relaxed_in": "r²SCAN+U (U = 1 eV on V)", "starting_structure": "a measured one from the Crystallography Open Database"}, "ground_state": {"method": "r²SCAN+U", "program": "dft", "energy_above_hull_meV_per_atom": 0, "magnetic_order": "antiferromagnetic"}, "run_times": {"this_property": ["HSE06 single point (48 atoms, 12 k-points, spin-polarised): 37 min on 16 vCPUs (AMD EPYC).", "HSE06 DFPT permittivity and Born charges with their ground state (48 atoms, 12 k-points, further k-points of its own for the field's response, spin-polarised): 20 min on 32 vCPUs (AMD EPYC).", "Together these used 20 vCPU-hours."]}}